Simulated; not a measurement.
{"formula": "BaPdPtGa2", "space_group": "P4/nmm", "property": "relaxed structure and formation energy", "method": {"name": "r²SCAN", "program": "our DFT code", "known_error": "On alloys and other crystals with few anions or none in our tests, it missed measured formation enthalpies by 0.05 eV per atom and volumes by 1.5% on average. Its competing phases and elements may have used one too. Put on one zero, their energies agreed within 0.13 meV per atom in nine of ten, but about one magnetic run in fifty ended in another state."}, "notes": ["A learned potential took the relaxation's first steps, and DFT finished it. No distortion of lower symmetry was looked for, except any that an order of spins or orbitals brings, so the crystal may be unstable against one.", "The values with spin–orbit coupling rest on a further run, with no atom moved. All the others leave it out. In our tests on six compounds, our DFT code and VASP differed by 0.01 eV per atom on average in the coupling's effect on the formation energy.", "The hull is built from a list of measured and predicted phases of these elements, in the same method. Most of those were relaxed by a learned potential and then loosely by DFT, which in a few left the potential's cell as it was.", "In our tests the cohesive energies of 22 transition metals missed by 0.4 eV per atom on average, and a compound carries its elements' errors in proportion.", "The states at the Fermi level are averaged over about 0.1 eV.", "A label such as Ga1 counts that element's sites, in the structure's order.", "The formation energy is relative to bcc Ba, fcc Pd (ferromagnetic in r²SCAN, unlike the real metal; the moments lower that metal by about 10 meV per Pd atom), fcc Pt and α-Ga.", "Our list of phases has no other structure of this formula, so none was compared."], "structure": {"origin_choice": 2, "cell": {"a": 4.533, "c": 10.254}, "sites": [["Ba", "2c", 0.25, 0.25, 0.2461], ["Pd", "2a", 0.75, 0.25, 0], ["Pt", "2c", 0.25, 0.25, 0.6242], ["Ga", "2b", 0.75, 0.25, 0.5], ["Ga", "2c", 0.25, 0.25, 0.8825]], "relaxed_in": "r²SCAN", "before_relaxation": {"source": "a calculated one from the Open Quantum Materials Database", "space_group": "P4/nmm", "origin_choice": 2, "cell": {"a": 4.564, "c": 10.396}, "sites": [["Ba", "2c", 0.25, 0.25, 0.2465], ["Pd", "2a", 0.75, 0.25, 0], ["Pt", "2c", 0.25, 0.25, 0.6251], ["Ga", "2b", 0.75, 0.25, 0.5], ["Ga", "2c", 0.25, 0.25, 0.8812]]}}, "values": {"formation_energy_eV_per_atom": -0.811, "energy_above_hull_meV_per_atom": 19, "cohesive_energy_eV_per_atom": 4.31, "band_gap_eV": 0.0, "states_at_fermi_level_per_eV_per_atom": 0.54, "unenhanced_sommerfeld_coefficient_mJ_per_K2_per_mol_of_atoms": 1.28, "density_g_per_cm3": 9.12, "volume_Å3_per_atom": 21.07, "magnetic_order": "none", "formation_energy_with_spin_orbit_eV_per_atom": -0.798, "band_gap_with_spin_orbit_eV": 0.0, "states_at_fermi_level_with_spin_orbit_per_eV_per_atom": 0.53, "dimensions_of_bonding": 3, "is_polar": false, "nearest_neighbours_Å": {"Pd–Ga": 2.57, "Pt–Ga": 2.6, "Ba–Pd": 3.39}, "neighbours": {"Ba": "4 Pd at 3.39 Å, 9 Ga (4 at 3.45, 4 at 3.47 and 1 at 3.73 Å) and 4 Pt at 3.47 Å", "Pd": "4 Ga at 2.57 Å, 4 Pd at 3.21 Å and 4 Ba at 3.39 Å", "Pt": "5 Ga (4 at 2.60 and 1 at 2.65 Å) and 4 Ba at 3.47 Å", "Ga1": "4 Pt at 2.60 Å, 4 Ga at 3.21 Å and 4 Ba at 3.45 Å", "Ga2": "4 Pd at 2.57 Å, 1 Pt at 2.65 Å and 5 Ba (4 at 3.47 and 1 at 3.73 Å)"}, "lowest_mixture_of_other_formulas": [{"formula": "BaPd2Ga2", "space_group": "P2_1/c", "share_of_atoms": 0.5, "formation_energy_eV_per_atom": -0.739, "structure_is_by_analogy": true}, {"formula": "BaPt2Ga2", "space_group": "P2_1/c", "share_of_atoms": 0.5, "formation_energy_eV_per_atom": -0.92, "structure_is_from": "the Materials Project"}], "energy_above_that_mixture_meV_per_atom": 19}, "notes_on_the_results": {"notes": ["No lower state came from starting with parallel spins."]}, "run_times": {"relaxation_and_ground_state": ["The learned potential PET-MAD, first guess at the structure, which DFT may not use (10 atoms): 17 s on 4 vCPUs (AMD EPYC).", "Our DFT code, r²SCAN single point, 5 runs (10 atoms): from 14 s (144 k-points, light settings) to 30 s (144 k-points, spin-polarised, light settings) on 4 vCPUs (AMD EPYC), summing to 1.9 min.", "Our DFT code, r²SCAN relaxation, 2 runs (10 atoms, 5 steps): 9 s (192 k-points) and 17 s (432 k-points) on 16 vCPUs (AMD EPYC).", "Our DFT code, r²SCAN single point with band energies (10 atoms, 216 k-points, bands at 121 k-points): 14 s on 16 vCPUs (AMD EPYC).", "Our DFT code, r²SCAN single point with density of states (10 atoms, 147 k-points, 1,176-point k-mesh for the density of states): 16 s on 16 vCPUs (AMD EPYC).", "Our DFT code, r²SCAN+SOC single point with density of states (10 atoms, 147 k-points, 1,176-point k-mesh for the density of states): 52 s on 16 vCPUs (AMD EPYC).", "Together these used 37 vCPU-minutes."]}}